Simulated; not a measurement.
{"formula": "La2Y2Ag", "space_group": "I4/mmm", "property": "relaxed structure and formation energy", "method": {"name": "r²SCAN", "program": "dft", "known_error": "On alloys and other crystals with few anions or none in our tests, it missed measured formation enthalpies by 0.05 eV per atom and volumes by 1.5% on average. Its competing phases and elements may have used any of our builds. Put on one zero, their energies agreed within 0.13 meV per atom in nine of ten, but about one magnetic run in fifty ended in another state."}, "notes": ["A learned potential took the relaxation's first steps, and DFT finished it. No distortion of lower symmetry was looked for, except any that an order of spins or orbitals brings, so the crystal may be unstable against one.", "The hull is built from a list of measured and predicted phases of these elements, in the same method. Most of those were relaxed by a learned potential and then loosely by DFT, which in a few left the potential's cell as it was.", "In our tests the cohesive energies of 22 transition metals missed by 0.4 eV per atom on average, and a compound carries its elements' errors in proportion.", "The states at the Fermi level are averaged over about 0.1 eV.", "The formation energy is relative to double hcp La, hcp Y (ferromagnetic in r²SCAN, unlike the real metal; the moments lower that metal by about 40 meV per Y atom) and fcc Ag.", "Our list of phases has no other structure of this formula, so none was compared.", "r²SCAN can give a metal moments that are too large, or that the real one lacks, and can choose the wrong order."], "structure": {"cell": {"a": 3.692, "c": 22.902}, "sites": [["La", "4e", 0, 0, 0.1918], ["Y", "4e", 0, 0, 0.4227], ["Ag", "2a", 0, 0, 0]], "relaxed_in": "r²SCAN", "before_relaxation": {"source": "a calculated one from the Alexandria database", "space_group": "I4/mmm", "cell": {"a": 3.685, "c": 22.817}, "sites": [["La", "4e", 0, 0, 0.1925], ["Y", "4e", 0, 0, 0.4219], ["Ag", "2a", 0, 0, 0]]}}, "values": {"formation_energy_eV_per_atom": -0.121, "energy_above_hull_meV_per_atom": 11, "cohesive_energy_eV_per_atom": 3.92, "band_gap_eV": 0.0, "states_at_fermi_level_per_eV_per_atom": 0.91, "unenhanced_sommerfeld_coefficient_mJ_per_K2_per_mol_of_atoms": 2.16, "density_g_per_cm3": 5.99, "volume_Å3_per_atom": 31.22, "magnetic_order": "ferromagnetic", "kind_of_order_is_decided_in_this_method": true, "net_moment_μB_per_formula_unit": 1.25, "dimensions_of_bonding": 3, "is_polar": false, "nearest_neighbours_Å": {"Y–Ag": 3.15, "La–La": 3.69}, "neighbours": {"La": "8 La (4 at 3.69 and 4 at 3.73 Å) and 4 Y at 3.70 Å [cuboctahedron]", "Y": "4 Ag at 3.15 Å, 5 Y (1 at 3.54 and 4 at 3.69 Å) and 4 La at 3.70 Å", "Ag": "8 Y at 3.15 Å [cube]"}, "shortest_distances_of_other_pairs_Å": {"Ag–Ag": 3.69}, "lowest_mixture_of_other_formulas": [{"formula": "Y2Ag", "space_group": "Pnma", "share_of_atoms": 0.6, "formation_energy_eV_per_atom": -0.221, "structure_is_by_analogy": true}, {"formula": "La", "share_of_atoms": 0.4}], "energy_above_that_mixture_meV_per_atom": 11}, "run_times": {"relaxation_and_ground_state": ["The learned potential PET-MAD, first guess at the structure, which DFT may not use (5 atoms): 11 s on 4 vCPUs (AMD EPYC).", "r²SCAN single point, 13 runs: from 5 s (5 atoms, 288 k-points, light settings) to 45 s (10 atoms, 144 k-points, spin-polarised, light settings) on 4 vCPUs (AMD EPYC), summing to 5.4 min.", "r²SCAN single point, 5 runs (spin-polarised): from 24 s (10 atoms, 196 k-points, light settings) to 2.7 min (20 atoms, 100 k-points, light settings) on 16 vCPUs (AMD EPYC), summing to 4.9 min.", "r²SCAN relaxation (5 atoms, 256 k-points, spin-polarised, 5 steps): 40 s on 4 vCPUs (AMD EPYC).", "r²SCAN relaxation, 3 runs (10 atoms, spin-polarised): from 21 s (128 k-points, 5 steps) to 29 s (128 k-points, 6 steps) on 16 vCPUs (AMD EPYC), summing to 75 s.", "r²SCAN single point with band energies (5 atoms, 800 k-points, bands at 152 k-points, spin-polarised): 14 s on 16 vCPUs (AMD EPYC).", "Together these used 2.1 vCPU-hours."]}}